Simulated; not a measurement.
{"formula": "Sc2HfTiN4", "space_group": "P2/m", "property": "plasma frequency and Fermi velocity", "method": {"name": "r²SCAN", "program": "The DFT code and BoltzTraP2 26.3.1", "known_error": "In our tests on 28 metals, its plasma frequencies missed the measured ones by 13% in the median and were mostly too high, most of all in the magnets Fe and FeSn, at 1.7 and 2.6 times the measured."}, "notes": ["BoltzTraP2 interpolated the bands from 4862 irreducible k-points. The sums over the Fermi surface are at 300 K, without spin–orbit coupling. The plasma frequency is Drude's, unscreened. All electrons are taken to have one mean free path λ, which isn't calculated. Correlations that make electrons heavier are left out."], "values": {"plasma_frequency_eV": 5.53, "rms_fermi_velocity_1e5_m_per_s": 6.7, "resistivity_times_mean_free_path_1e-16_ohm_m2": 11.3, "lowest_plasma_frequency_eV": 5.36, "highest_plasma_frequency_eV": 5.7, "resistivity_times_mean_free_path_along_best_axis_1e-16_ohm_m2": 10.7, "resistivity_times_mean_free_path_along_worst_axis_1e-16_ohm_m2": 11.7}, "structure": {"cell": {"a": 5.417, "b": 3.136, "c": 5.452, "beta": 109.38}, "sites": [["Sc", "1a", 0, 0, 0], ["Sc", "1e", 0.5, 0.5, 0], ["Hf", "1f", 0, 0.5, 0.5], ["Ti", "1g", 0.5, 0, 0.5], ["N", "2m", 0.2515, 0, 0.7433], ["N", "2n", 0.2571, 0.5, 0.2597]], "relaxed_in": "r²SCAN", "starting_structure": "a calculated one from the Alexandria database"}, "ground_state": {"method": "r²SCAN", "program": "dft", "energy_above_hull_meV_per_atom": 27, "magnetic_order": "none"}, "notes_on_the_results": {"notes": ["The plasma frequency is 5.70 eV at 2° from a, 5.53 along b and 5.36 at 2° from the normal to the ab plane, with a root mean square of 5.53. On their own k-mesh, these sums have 0.28 states per eV and atom at the Fermi level.", "The resistivity times λ is 10.7 × 10⁻¹⁶ Ω m² at 7° from the normal to the bc plane, 11.6 along b and 11.7 at 7° from c, with a harmonic mean of 11.3."]}, "run_times": {"this_property": ["r²SCAN single point with band energies, 8 runs (8 atoms, 490 k-points): from 6 s (bands at 241 k-points) to 24 s (bands at 2,431 k-points) on 16 vCPUs (AMD EPYC), summing to 1.9 min.", "BoltzTraP2, band interpolation and Boltzmann transport, 3 runs (8 atoms, 4 bands): from 10 s (241 irreducible k-points) to 20 s (1,743 irreducible k-points) on 4 vCPUs (AMD EPYC), summing to 41 s.", "BoltzTraP2, band interpolation and Boltzmann transport (8 atoms, 4 bands, 4,862 irreducible k-points): 83 s on 32 vCPUs (AMD EPYC).", "Together these used 78 vCPU-minutes."]}}